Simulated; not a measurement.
{"subject": "A step of wet etching: the Zn–O bond of Zn(OH)(H₂O)₂–OZn(OH)(H₂O)₂, attacked in water by H₂O₂, keeping its O–O bond, with 3 further water molecules", "context": "The cluster is a free molecule that stands for one site of an oxide of In, Ga, Zn or Sn, such as IGZO or ITO, with no lattice to hold it. A metal starts with at most four neighbours here, fewer than it has in many solids, and so may react far more easily than its film. Its levels include its uptake of water, which is taken to be fast, so they aren't like for like with a nonmetal's. It can take up only the case's own few waters, which it shares with any second metal, so it may still have too few. The etchant is met in peroxide baths. Clusters and etchants are crossed systematically, so this needn't be a workable etch, and one step's rate isn't a film's etch rate.", "cluster_smiles": "[OH][Zn](<-[OH2])(<-[OH2])[O:2][Zn:1]([OH])(<-[OH2])<-[OH2]", "etchant_smiles": "[OH:3]O", "numbered_atoms": "1 is the centre, 2 leaves it, and 3 or an atom like it attacks. Protons on N, O, S and halogens are free to move, so the names are of the starting forms.", "total_charge": 0, "method": {"search": "A learned potential (OrbMol-v2), with a correction for the solvent that we fitted to DFT, searched at random for the complexes, intermediates and saddles, with protons passing directly or by way of the other molecules. It kept only paths on which the named etchant breaks the named bond, though a water may bind the centre too, and which leave the cluster's other bonds whole. So an attack by another of the molecules, on another bond or on a capping group may be faster. It also left out structures with a further bridge to a metal, which can be much lower. Most of that search ran on a quicker network that we taught to copy the potential, which then refined the lowest. A second search tried more of the waters on each metal, and other ways of sharing them and their protons, at the minima and saddles of the likelier paths, and a third did so again at those that then seemed to decide the barrier. DFT converged those that seemed clearly lower, and ωB97M-V chose among them. B3LYP-D4 binds each of a metal's ligands about 10 kJ/mol more weakly than ωB97M-V. That, and its liking for H₃O⁺, were then allowed for in choosing those forms, the paths and the side wells. All structures are closed shells, so no path by way of radicals, or of the solid's own electrons and holes, was searched.", "structures_and_vibrations": "B3LYP-D4 in PySCF, in a C-PCM continuum of water with SMD's radii (but at least 2 Å for metals), then converged the lowest candidates, followed each saddle downhill to both its ends by relaxations in short steps, and gave the vibrations, by differences of its forces. Its basis is def2-SVP on H to F, and def2-TZVP on heavier atoms without the main groups' f functions, with diffuse functions on N, chalcogens and halogens. Every structure, vibration and energy here is from DFT or beyond. ", "energies": "Final energies are single points by PySCF, in the def2-TZVPD basis with density fitting, in SMD's continuum of water at 25 °C, with SMD18's radii for Br and I and at least 2 Å for each metal. Elements past Kr have def2's scalar-relativistic core potentials, and there is no other relativity, no spin–orbit coupling and no counterpoise correction. The second continuum is C-PCM, with 1.2 times the van der Waals radii (1.32 Å for H, and at least 2.4 Å for metals) and no surface tensions. The values in a vacuum are on the same structures. There most ions with two or more negative charges don't bind their last electrons, which only the basis holds in. CCSD(T) is a composite estimate of its basis limit in a vacuum, with ωB97M-V's solvation energy added: Hartree–Fock in quadruple zeta, MP2's correlation extrapolated from triple and quadruple zeta (both by PySCF), and Psi4's DLPNO-CCSD(T) less its local MP2 in triple zeta, with its normal cut-offs, but for a tight one on pairs and looser ones on triples. The bases are jun-cc-pV(n+d)Z for H, B to F and Al to Cl, cc-pwCVnZ for the d block, and aug-cc-pwCVnZ less its highest diffuse shell for the heavier p block, with core potentials from Cu on. The d block's outer cores and the heavier p block's d shells are correlated, and other cores are frozen. On 14 small reactions of ours, the local approximation was 0.014 eV (0.6% of their mean size) from canonical CCSD(T) on average, and at most 0.04 eV (3%), and bound every complex a little too weakly.", "charges_and_bond_orders": "Charges, Wiberg's bond orders (both in intrinsic atomic orbitals) and frontier levels are ωB97M-V's in SMD. Atoms are numbered by their lines in that point's own structure, and angles are in degrees.", "free_energies": "A free energy adds to each method's energy the zero-point and thermal terms of a rigid rotor and harmonic oscillator, with Grimme's free-rotor entropy for soft modes, at 1 mol/L. Each state is the lowest arrangement that was found for it, with no symmetry number or entropy of conformers, so values are for one bond. Changes of conformer and of hydrogen bonds, the moves of protons away from an intermediate's centre or within the reactants' and products' complexes, and a metal's uptake of water are all taken to be fast.", "barriers_and_rates": "The barrier is the largest rise in free energy along the path, from the separate reactants, their complex, or any intermediate that is reached before that rise's top. B3LYP-D4, with estimated thermal terms, judges which minima off the path are so reached. But where such a minimum seemed deep enough to raise the barrier, and its way in lay within about 30 kJ/mol of that top, ωB97M-V at 25 °C settles it for all methods. Every method's barrier is along the path that is lowest by ωB97M-V, which needn't be its own lowest. Rates are Eyring's, with no tunnelling or recrossing. The continuum is that of pure water at 25 °C at every temperature, which is a rough stand-in for a hot or concentrated bath, and its own entropy is counted in the energy. Bringing molecules together costs a gas's entropy here, so a barrier from the separate reactants probably grows too fast with temperature, by roughly 15 kJ/mol in 100 K, and these rates give no reliable activation energy."}, "known_errors": "These calculations missed their check against measurements, in every method. On 31 measured rates of molecules in water, ωB97M-V's barriers are 13 kJ/mol (17%) off on average, which is over a hundredfold in rate. It orders 49 of 53 clearly different pairs of molecules' rates rightly, but its differences are about as far off as the measured ones are large. Against 19 etch rates of Si, Ge and their compounds, each taken as one site's barrier, it's 27 kJ/mol (30%) off, and orders only 16 of 21 clear pairs rightly, so it doesn't predict selectivities. Its 22 activation energies are 30 kJ/mol (51%) too low on average. No molecule tested an oxidation, fluoride's attack on Si, or any bond of Si or Ge but Si–O, and nothing tested HfO₂, ZrO₂, a low-k film or any III–V compound but AlN. For metals, ωB97M-V's barriers are 15 kJ/mol (29%) too low on average for eight exchanges on dissolved Al and Ga. Against nine etch rates of metals' oxides they are 44 (54%) too low, and order only 8 of 14 clear pairs rightly. In our own tests, three new searches in place of the one, with an earlier and less thorough way of following them up, moved 102 barriers by 4 kJ/mol (6%) on average, 13 of them by over 10, and by at most 26. Converging and vibrating the structures again in a triple-zeta basis on every atom moved 21 smaller cases' barriers by 1.2 kJ/mol (1.4%) on average, and by at most 4. The forces leave out the grid's response. Adding it, on a finer grid, moved 34 structures' free energies by 0.3 kJ/mol on average (0.4% of a typical barrier), and by at most 3.", "separate_reactants": {"about": "The zero of every level is the cluster alone at 1 mol/L, and the etchant together with its waters at 1 mol/L, each in the continuum. The cluster's form has OH(Zn) and OH(Zn)(Zn) in place of the named form's O(Zn)(Zn) and OH₂(Zn), since none was found that is clearly lower by ωB97M-V. Its metal has taken up no more water there, so the other levels include any that it then binds.", "cluster": {"centre": "Zn6", "centre's_charge": 1.54, "centre's_neighbours": [{"atoms": "Zn6–O5", "group": "OH(Zn), which leaves", "length_ang": 2.0, "bond_order": 0.16, "charge": -1.17, "hydrogen_bonds_accepted": 0}, {"atoms": "Zn6–O7", "group": "OH", "length_ang": 1.952, "bond_order": 0.21, "charge": -1.08, "hydrogen_bonds_accepted": 1, "angle_from_the_leaving_atom": 105}, {"atoms": "Zn6–O8", "group": "OH₂", "length_ang": 2.078, "bond_order": 0.12, "charge": -0.81, "hydrogen_bonds_accepted": 0, "angle_from_the_leaving_atom": 111}, {"atoms": "Zn6–O9", "group": "OH", "length_ang": 1.949, "bond_order": 0.21, "charge": -1.08, "hydrogen_bonds_accepted": 1, "angle_from_the_leaving_atom": 101}], "highest_filled_eV": -10.229, "lowest_empty_eV": 0.43, "imaginary_modes_counted_as_real_per_cm": ["68i"]}, "etchant_with_its_waters": {"molecules": "H₂O₂ + 3 H₂O", "highest_filled_eV": -10.452}}, "mechanism": "binding first: the metal takes a new group, beside its waters or in place of one, and the bond breaks afterwards", "lowest_path_found": [{"point": "the reactants' complex", "molecules": "Zn₂H₁₀O₇ + H₂O₂ + 3 H₂O", "free_energy_at_25_C_kJ_per_mol": {"ωB97M-V": -6.5, "PBE0-D3(BJ)": -17.8, "r²SCAN-D4": -20.2, "LC-ωPBE-D3(BJ)": -6.7, "ωB97M-V in C-PCM": -16.8}, "energy_without_thermal_terms_by_ωB97M-V_kJ_per_mol": -85.2, "centre": "Zn6", "centre's_charge": 1.55, "centre's_neighbours": [{"atoms": "Zn6–O5", "group": "OH(Zn), which leaves", "length_ang": 1.991, "bond_order": 0.16, "charge": -1.1, "hydrogen_bonds_accepted": 1}, {"atoms": "Zn6–O7", "group": "OH", "length_ang": 1.918, "bond_order": 0.24, "charge": -1.09, "hydrogen_bonds_accepted": 1, "angle_from_the_leaving_atom": 114}, {"atoms": "Zn6–O8", "group": "OH₂", "length_ang": 2.058, "bond_order": 0.13, "charge": -0.87, "hydrogen_bonds_accepted": 0, "angle_from_the_leaving_atom": 100}, {"atoms": "Zn6–O9", "group": "OH₂", "length_ang": 2.019, "bond_order": 0.16, "charge": -0.87, "hydrogen_bonds_accepted": 0, "angle_from_the_leaving_atom": 104}]}, {"point": "saddle 1", "what": "Between the two ends of its descents, Zn6–O11 forms, H17 moves from O14 to O3 and H26 moves from O11 to O14.", "unstable_mode_per_cm": "745i", "that_mode_mostly_changes": ["O14–H26", "O11–H26"], "free_energy_at_25_C_kJ_per_mol": {"ωB97M-V": 10.7, "PBE0-D3(BJ)": -0.1, "r²SCAN-D4": -12.5, "LC-ωPBE-D3(BJ)": 9.9, "ωB97M-V in C-PCM": 2.0}, "energy_without_thermal_terms_by_ωB97M-V_kJ_per_mol": -46.6, "centre": "Zn6", "centre's_charge": 1.54, "centre's_neighbours": [{"atoms": "Zn6–O5", "group": "OH(Zn), which leaves", "length_ang": 2.009, "bond_order": 0.16, "charge": -1.1, "hydrogen_bonds_accepted": 1}, {"atoms": "Zn6–O7", "group": "OH", "length_ang": 1.957, "bond_order": 0.22, "charge": -1.11, "hydrogen_bonds_accepted": 1, "angle_from_the_leaving_atom": 118}, {"atoms": "Zn6–O8", "group": "OH₂", "length_ang": 2.088, "bond_order": 0.13, "charge": -0.85, "hydrogen_bonds_accepted": 0, "angle_from_the_leaving_atom": 108}, {"atoms": "Zn6–O9", "group": "OH₂", "length_ang": 2.172, "bond_order": 0.1, "charge": -0.83, "hydrogen_bonds_accepted": 0, "angle_from_the_leaving_atom": 93}, {"atoms": "Zn6–O11", "group": "OH(O)", "length_ang": 2.213, "bond_order": 0.1, "charge": -0.58, "hydrogen_bonds_accepted": 0, "angle_from_the_leaving_atom": 94}], "other_changing_bonds": [{"atoms": "O3–H17", "length_ang": 1.1, "bond_order": 0.55}, {"atoms": "O11–H26", "length_ang": 1.176, "bond_order": 0.46}, {"atoms": "O14–H17", "length_ang": 1.362, "bond_order": 0.31}, {"atoms": "O14–H26", "length_ang": 1.248, "bond_order": 0.4}]}, {"point": "intermediate 1", "what": "an intermediate with the bond whole, and a new group other than water on the metal", "molecules": "Zn₂H₁₄O₁₀ + 2 H₂O", "free_energy_at_25_C_kJ_per_mol": {"ωB97M-V": -9.2, "PBE0-D3(BJ)": -2.8, "r²SCAN-D4": -19.5, "LC-ωPBE-D3(BJ)": 1.8, "ωB97M-V in C-PCM": -20.3}, "energy_without_thermal_terms_by_ωB97M-V_kJ_per_mol": -77.2, "centre": "Zn6", "centre's_charge": 1.55, "centre's_neighbours": [{"atoms": "Zn6–O5", "group": "OH(Zn), which leaves", "length_ang": 2.019, "bond_order": 0.17, "charge": -1.16, "hydrogen_bonds_accepted": 0}, {"atoms": "Zn6–O7", "group": "OH₂", "length_ang": 2.225, "bond_order": 0.09, "charge": -0.8, "hydrogen_bonds_accepted": 0, "angle_from_the_leaving_atom": 177}, {"atoms": "Zn6–O8", "group": "OH₂", "length_ang": 2.131, "bond_order": 0.12, "charge": -0.83, "hydrogen_bonds_accepted": 0, "angle_from_the_leaving_atom": 93}, {"atoms": "Zn6–O9", "group": "OH₂", "length_ang": 2.232, "bond_order": 0.09, "charge": -0.82, "hydrogen_bonds_accepted": 1, "angle_from_the_leaving_atom": 100}, {"atoms": "Zn6–O11", "group": "O(O)", "length_ang": 2.105, "bond_order": 0.14, "charge": -0.62, "hydrogen_bonds_accepted": 2, "angle_from_the_leaving_atom": 93}, {"atoms": "Zn6–O12", "group": "OH₂", "length_ang": 2.184, "bond_order": 0.1, "charge": -0.82, "hydrogen_bonds_accepted": 0, "angle_from_the_leaving_atom": 94}]}, {"point": "saddle 2", "what": "Between the two ends of its descents, Zn6–O5 breaks.", "unstable_mode_per_cm": "88i", "that_mode_mostly_changes": ["O5–Zn6"], "free_energy_at_25_C_kJ_per_mol": {"ωB97M-V": 21.7, "PBE0-D3(BJ)": 17.9, "r²SCAN-D4": 6.7, "LC-ωPBE-D3(BJ)": 26.1, "ωB97M-V in C-PCM": 11.1}, "energy_without_thermal_terms_by_ωB97M-V_kJ_per_mol": -48.5, "centre": "Zn6", "centre's_charge": 1.54, "centre's_neighbours": [{"atoms": "Zn6–O5", "group": "OH(Zn), which leaves", "length_ang": 2.664, "bond_order": 0.04, "charge": -1.05, "hydrogen_bonds_accepted": 2}, {"atoms": "Zn6–O7", "group": "OH₂", "length_ang": 2.039, "bond_order": 0.14, "charge": -0.87, "hydrogen_bonds_accepted": 0, "angle_from_the_leaving_atom": 92}, {"atoms": "Zn6–O8", "group": "OH", "length_ang": 1.929, "bond_order": 0.23, "charge": -1.11, "hydrogen_bonds_accepted": 1, "angle_from_the_leaving_atom": 86}, {"atoms": "Zn6–O9", "group": "OH₂", "length_ang": 2.143, "bond_order": 0.1, "charge": -0.85, "hydrogen_bonds_accepted": 0, "angle_from_the_leaving_atom": 171}, {"atoms": "Zn6–O10", "group": "O(O)", "length_ang": 2.002, "bond_order": 0.18, "charge": -0.63, "hydrogen_bonds_accepted": 2, "angle_from_the_leaving_atom": 75}]}, {"point": "the products' complex", "molecules": "ZnH₁₁O₇⁺ + ZnH₅O₄⁻ + H₂O", "free_energy_at_25_C_kJ_per_mol": {"ωB97M-V": 6.0, "PBE0-D3(BJ)": 11.1, "r²SCAN-D4": -7.2, "LC-ωPBE-D3(BJ)": 16.5, "ωB97M-V in C-PCM": 0.3}, "energy_without_thermal_terms_by_ωB97M-V_kJ_per_mol": -61.6, "centre": "Zn6", "centre's_charge": 1.55, "centre's_neighbours": [{"atoms": "Zn6–O5", "group": "OH(Zn), which leaves", "length_ang": 3.628, "bond_order": 0, "charge": -1.03, "hydrogen_bonds_accepted": 2}, {"atoms": "Zn6–O3", "group": "OH₂", "length_ang": 2.171, "bond_order": 0.1, "charge": -0.8, "hydrogen_bonds_accepted": 0}, {"atoms": "Zn6–O7", "group": "OH₂", "length_ang": 2.11, "bond_order": 0.12, "charge": -0.85, "hydrogen_bonds_accepted": 0}, {"atoms": "Zn6–O8", "group": "OH₂", "length_ang": 2.095, "bond_order": 0.13, "charge": -0.87, "hydrogen_bonds_accepted": 0}, {"atoms": "Zn6–O10", "group": "O(O)", "length_ang": 2.051, "bond_order": 0.16, "charge": -0.68, "hydrogen_bonds_accepted": 1}, {"atoms": "Zn6–O12", "group": "OH₂", "length_ang": 2.232, "bond_order": 0.09, "charge": -0.82, "hydrogen_bonds_accepted": 0}, {"atoms": "Zn6–O13", "group": "OH₂", "length_ang": 2.194, "bond_order": 0.09, "charge": -0.8, "hydrogen_bonds_accepted": 0}]}], "barrier": {"at_25_C_kJ_per_mol": {"ωB97M-V": 31.0, "PBE0-D3(BJ)": 35.6, "r²SCAN-D4": 26.9, "LC-ωPBE-D3(BJ)": 32.8, "ωB97M-V in C-PCM": 31.4}, "range_over_the_methods_kJ_per_mol": 8.7, "that_range_as_percent_of_ωB97M-V's_barrier": 28, "by_ωB97M-V_it_runs": "from intermediate 1 to saddle 2", "its_parts_by_ωB97M-V_kJ_per_mol": {"energy_in_a_vacuum": 15.2, "the_continuum": 13.5, "zero_point_energy": 0.3, "thermal_enthalpy": -3.7, "minus_T_times_entropy": 5.6}, "the_same_rise_by_the_structures'_B3LYP-D4_kJ_per_mol": 26.4}, "rates": [{"celsius": 25, "barrier_by_ωB97M-V_kJ_per_mol": 31.0, "log10_of_the_rate_per_second_with_1_mol_per_L_of_etchant": {"ωB97M-V": 7.4, "PBE0-D3(BJ)": 6.6, "r²SCAN-D4": 8.1, "LC-ωPBE-D3(BJ)": 7.1, "ωB97M-V in C-PCM": 7.3}}, {"celsius": 80, "barrier_by_ωB97M-V_kJ_per_mol": 33.6, "log10_of_the_rate_per_second_with_1_mol_per_L_of_etchant": {"ωB97M-V": 7.9, "PBE0-D3(BJ)": 7.7, "r²SCAN-D4": 8.8, "LC-ωPBE-D3(BJ)": 7.3, "ωB97M-V in C-PCM": 8.1}}], "other_minima": [{"point": "intermediate 2", "what": "an intermediate with the bond whole, and a new group other than water on the metal", "molecules": "Zn₂H₁₂O₉ + 3 H₂O", "free_energy_at_25_C_kJ_per_mol": {"ωB97M-V": -4.3, "PBE0-D3(BJ)": -9.3, "r²SCAN-D4": -17.9, "LC-ωPBE-D3(BJ)": -1.1, "ωB97M-V in C-PCM": -19.5}, "energy_without_thermal_terms_by_ωB97M-V_kJ_per_mol": -77.4, "centre": "Zn6", "centre's_charge": 1.55, "centre's_neighbours": [{"atoms": "Zn6–O5", "group": "OH(Zn), which leaves", "length_ang": 1.964, "bond_order": 0.19, "charge": -1.17, "hydrogen_bonds_accepted": 0}, {"atoms": "Zn6–O7", "group": "OH₂", "length_ang": 2.041, "bond_order": 0.15, "charge": -0.83, "hydrogen_bonds_accepted": 0, "angle_from_the_leaving_atom": 116}, {"atoms": "Zn6–O8", "group": "OH₂", "length_ang": 2.135, "bond_order": 0.11, "charge": -0.83, "hydrogen_bonds_accepted": 0, "angle_from_the_leaving_atom": 98}, {"atoms": "Zn6–O9", "group": "OH", "length_ang": 1.962, "bond_order": 0.2, "charge": -1.02, "hydrogen_bonds_accepted": 2, "angle_from_the_leaving_atom": 119}, {"atoms": "Zn6–O11", "group": "OH(O)", "length_ang": 2.492, "bond_order": 0.05, "charge": -0.47, "hydrogen_bonds_accepted": 1, "angle_from_the_leaving_atom": 82}]}], "ways_into_side_wells": [{"from": "the reactants' complex", "to": "intermediate 2", "point": "saddle 3", "what": "Between the two ends of its descents, Zn6–O11 forms.", "unstable_mode_per_cm": "45i", "that_mode_mostly_changes": ["Zn6–O11"], "free_energy_at_25_C_kJ_per_mol": {"ωB97M-V": -0.7, "PBE0-D3(BJ)": -6.7, "r²SCAN-D4": -13.7, "LC-ωPBE-D3(BJ)": 1.7, "ωB97M-V in C-PCM": -15.5}, "energy_without_thermal_terms_by_ωB97M-V_kJ_per_mol": -75.7, "centre": "Zn6", "centre's_charge": 1.55, "centre's_neighbours": [{"atoms": "Zn6–O5", "group": "OH(Zn), which leaves", "length_ang": 1.957, "bond_order": 0.2, "charge": -1.16, "hydrogen_bonds_accepted": 0}, {"atoms": "Zn6–O7", "group": "OH₂", "length_ang": 2.033, "bond_order": 0.15, "charge": -0.83, "hydrogen_bonds_accepted": 0, "angle_from_the_leaving_atom": 119}, {"atoms": "Zn6–O8", "group": "OH₂", "length_ang": 2.111, "bond_order": 0.11, "charge": -0.84, "hydrogen_bonds_accepted": 0, "angle_from_the_leaving_atom": 97}, {"atoms": "Zn6–O9", "group": "OH", "length_ang": 1.954, "bond_order": 0.21, "charge": -1.02, "hydrogen_bonds_accepted": 2, "angle_from_the_leaving_atom": 117}, {"atoms": "Zn6–O11", "group": "OH(O)", "length_ang": 2.697, "bond_order": 0.03, "charge": -0.47, "hydrogen_bonds_accepted": 1, "angle_from_the_leaving_atom": 80}]}], "net_reaction": {"about": "That bond's reaction with the neutral reagent, between separate molecules in the continuum with no explicit water, each at 1 mol/L but for water, which is pure. The form of [OH][Zn](<-[OH2])(<-[OH2])[O][Zn]([OH])(<-[OH2])<-[OH2] that is used has OH(Zn) and OH(Zn)(Zn) in place of the named form's O(Zn)(Zn) and OH₂(Zn), since none was found that is clearly lower by ωB97M-V. Against eight measured equilibria, ωB97M-V's net reactions are 28 kJ/mol (109%) too favourable for the four in which HF replaces a borate's OH, and 6 (47%) off on average for the rest.", "smiles": "OO + [OH][Zn](<-[OH2])(<-[OH2])[O][Zn]([OH])(<-[OH2])<-[OH2] >> O[O][Zn]([OH])(<-[OH2])<-[OH2] + [OH][Zn]([OH])(<-[OH2])<-[OH2]", "free_energy_at_25_C_kJ_per_mol": {"ωB97M-V": 54.6, "PBE0-D3(BJ)": 63.8, "r²SCAN-D4": 62.8, "LC-ωPBE-D3(BJ)": 62.0, "CCSD(T)": 48.3, "ωB97M-V in C-PCM": 76.6}, "energy_without_thermal_terms_by_ωB97M-V_kJ_per_mol": 77.5}, "other_saddles_or_held_points": {"about": "These are the structures' own B3LYP-D4 energies, with no thermal terms, above the reactants' complex. None is on the paths above.", "list": [{"between": ["an intermediate with the bond whole, and a new group other than water on the metal", "an intermediate with the bond whole, and a new group other than water on the metal"], "is_a_saddle": true, "energy_kJ_per_mol": 57.1, "changing_bonds_ang": ["O–H 1.28", "O–H 1.22", "O–H 1.15", "O–H 1.20"]}, {"between": ["the products' complex", "an intermediate with the bond whole, and a new group other than water on the metal"], "is_a_saddle": true, "energy_kJ_per_mol": 57.5, "changing_bonds_ang": ["O–Zn 2.93"]}, {"between": ["the reactants' complex", "an intermediate with the bond whole, and a new group other than water on the metal"], "is_a_saddle": true, "energy_kJ_per_mol": 60.6, "changing_bonds_ang": ["Zn–O 2.20", "O–H 1.23", "O–H 1.20"]}, {"between": ["intermediate 2", "an intermediate with the bond whole, and a new group other than water on the metal"], "is_a_saddle": true, "energy_kJ_per_mol": 61.9, "changing_bonds_ang": ["O–H 1.13", "O–H 1.32"]}, {"between": ["the products' complex", "an intermediate with the bond whole, and a new group other than water on the metal"], "is_a_saddle": true, "energy_kJ_per_mol": 65.3, "changing_bonds_ang": ["O–Zn 3.29"]}, {"between": ["the reactants' complex", "the products' complex"], "is_a_saddle": true, "energy_kJ_per_mol": 68.2, "changing_bonds_ang": ["O–Zn 2.97", "Zn–O 2.12"]}, {"between": ["the products' complex", "intermediate 2"], "is_a_saddle": true, "energy_kJ_per_mol": 72.2, "changing_bonds_ang": ["O–Zn 3.06"]}]}, "starts_in_the_search": 9841, "series": ["Zn(OH)(H₂O)₂ bound to a metal through O, in which what changes is the group that leaves", "Zn(OH)(H₂O)₂–OZn(OH)(H₂O)₂ with each etchant"], "structures_ang": {"the separate cluster": ["O -0.605 -3.624 -0.699", "Zn -0.295 -1.828 -0.171", "O -1.988 -0.972 0.653", "O 0.930 -1.546 1.468", "O 0.403 -0.329 -1.268", "Zn 0.330 1.320 -0.140", "O -1.556 1.515 0.321", "O 0.944 2.981 -1.228", "O 1.636 0.887 1.240", "H 0.027 -3.891 -1.382", "H -2.810 -1.234 0.212", "H -1.909 0.059 0.555", "H 1.707 -2.126 1.479", "H 1.834 2.918 -1.614", "H -1.686 2.044 1.121", "H -0.098 -0.233 -2.091", "H 0.359 3.230 -1.963", "H 1.492 1.397 2.049", "H 1.285 -0.569 1.457"], "the reactants' complex": ["O -1.064 -2.990 0.885", "Zn -1.273 -1.265 0.054", "O -3.195 -0.429 0.277", "O -0.753 -0.899 -1.792", "O -0.293 0.082 1.192", "Zn 1.410 0.710 0.372", "O 2.069 2.347 1.124", "O 0.742 1.192 -1.514", "O 2.457 -0.993 0.090", "O 0.358 4.152 0.343", "O -0.518 3.486 -0.593", "O 1.600 -2.024 -2.224", "O 1.424 -2.808 1.738", "O -2.105 1.993 0.997", "H -1.180 -3.704 0.241", "H -3.736 -0.449 -0.529", "H -3.058 0.527 0.491", "H -1.473 -0.980 -2.432", "H 2.125 -1.692 0.729", "H 2.952 2.563 0.791", "H 0.246 2.032 -1.370", "H 0.069 0.471 -1.747", "H 2.233 -1.364 -0.813", "H -0.148 -0.263 2.085", "H 1.039 3.437 0.609", "H -1.175 3.026 0.000", "H 1.992 -1.628 -3.016", "H 0.676 -1.637 -2.159", "H 0.479 -2.951 1.408", "H 1.847 -3.679 1.709", "H -2.376 2.394 1.836", "H -1.371 1.345 1.218"], "saddle 1": ["O -1.312 -2.934 0.654", "Zn -1.371 -1.020 -0.126", "O -3.073 -0.122 0.376", "O -0.770 -1.026 -1.964", "O 0.019 -0.147 0.995", "Zn 1.152 1.207 0.037", "O 2.305 2.369 1.110", "O 0.644 1.133 -1.987", "O 2.671 -0.258 -0.479", "O 0.187 3.844 1.027", "O -0.366 2.813 0.156", "O 1.558 -2.280 -1.853", "O 1.063 -2.491 1.805", "O -2.378 2.058 1.275", "H -1.305 -3.635 -0.018", "H -3.685 0.000 -0.366", "H -2.817 0.877 0.758", "H -1.454 -1.204 -2.625", "H 3.064 -0.641 0.321", "H 3.073 2.673 0.607", "H 0.089 1.901 -2.193", "H 0.046 0.318 -2.107", "H 2.300 -1.032 -0.989", "H 0.820 -1.545 1.613", "H 1.108 3.450 1.175", "H -1.345 2.465 0.706", "H 1.944 -2.372 -2.737", "H 0.651 -1.880 -1.996", "H -0.436 -2.991 1.130", "H 1.096 -2.561 2.771", "H -3.064 2.735 1.184", "H -0.415 0.293 1.741"], "intermediate 1": ["O -0.374 -2.783 0.098", "Zn -2.037 -1.508 0.078", "O -3.504 -2.498 0.823", "O -2.145 -0.682 -1.715", "O -1.094 -0.094 1.108", "Zn 0.580 0.692 0.297", "O 2.482 1.520 -0.506", "O -0.371 2.555 -0.114", "O 0.293 0.101 -1.836", "O 2.404 -1.292 -0.833", "O 1.595 -1.150 0.373", "O 1.355 1.434 2.199", "O -2.623 1.901 -1.406", "O 3.130 -0.600 2.450", "H -0.254 -3.283 -0.724", "H 2.618 -0.939 1.657", "H -4.342 -2.182 0.456", "H -0.666 -0.232 -1.924", "H -2.583 -1.210 -2.397", "H 2.953 0.693 -0.726", "H -1.223 2.371 -0.606", "H 0.154 3.126 -0.697", "H 0.386 0.847 -2.447", "H 2.022 0.758 2.487", "H 1.762 -1.001 -1.520", "H 0.454 -2.189 0.199", "H 0.666 1.428 2.881", "H 3.012 1.938 0.191", "H -3.401 2.011 -0.840", "H -2.532 0.909 -1.545", "H 2.980 -1.250 3.152", "H -1.699 0.608 1.385"], "saddle 2": ["O 2.993 1.333 0.098", "Zn 2.176 0.087 -1.121", "O 1.963 -1.682 -0.100", "O 3.108 -0.494 -2.852", "O 0.298 0.358 -1.607", "Zn -0.739 0.548 0.839", "O 0.906 1.526 1.545", "O -2.039 1.742 0.061", "O -1.592 0.352 2.795", "O -0.507 -1.418 0.540", "O -1.066 -1.723 -0.776", "O -3.791 1.781 2.017", "O 0.755 -0.630 -4.094", "O -1.947 -2.368 2.568", "H 3.213 2.174 -0.328", "H 0.395 -1.526 -4.181", "H 2.551 -1.772 0.666", "H -1.399 -2.945 3.121", "H 3.719 0.157 -3.237", "H 1.138 1.259 2.448", "H 2.361 -0.608 -3.506", "H -2.345 1.417 -0.797", "H -1.813 -0.604 2.913", "H -2.455 0.831 2.734", "H 1.006 -1.660 0.263", "H -0.666 -0.979 -1.308", "H -3.206 1.844 1.196", "H -3.865 2.686 2.355", "H 0.415 -0.292 -3.220", "H 0.048 1.275 -1.787", "H 1.782 1.499 0.994", "H -1.397 -2.172 1.759"], "the products' complex": ["O 2.405 0.438 -0.716", "Zn 1.665 -0.945 -1.920", "O -1.320 2.128 2.107", "O 2.713 -1.591 -3.405", "O -0.224 -0.537 -2.330", "Zn -0.939 0.219 1.146", "O 1.132 0.342 1.525", "O -0.851 1.318 -0.635", "O 1.367 -2.473 -0.498", "O -0.853 -1.710 0.456", "O -1.766 -1.872 -0.675", "O -3.118 -0.057 0.750", "O -1.188 -0.556 3.183", "O 1.403 2.864 -0.844", "H 3.365 0.360 -0.626", "H -1.380 -1.507 3.157", "H -1.700 2.774 1.491", "H 1.655 3.319 -0.027", "H 3.657 -1.515 -3.208", "H 1.445 -0.416 2.042", "H -0.635 0.664 -1.377", "H -0.107 1.969 -0.651", "H 0.460 -2.217 -0.067", "H 1.239 -3.343 -0.905", "H -1.934 2.103 2.858", "H -1.255 -1.414 -1.417", "H -2.945 -0.747 0.063", "H -3.511 0.690 0.274", "H -1.931 -0.165 3.671", "H -0.417 -0.446 -3.273", "H 1.683 0.342 0.663", "H 1.887 1.982 -0.814"], "intermediate 2": ["O -0.257 -2.881 0.695", "Zn -1.430 -1.374 0.292", "O -3.335 -1.230 0.581", "O -1.207 -0.890 -1.738", "O -0.354 0.115 1.120", "Zn 1.168 0.588 -0.028", "O 2.766 1.426 0.928", "O 0.419 2.447 -0.763", "O 1.353 -0.314 -1.761", "O 2.616 -2.184 -0.536", "O 1.950 -1.682 0.644", "O 3.788 -0.599 2.302", "O -2.035 1.737 -1.627", "O -3.642 1.365 0.478", "H -0.311 -3.584 0.032", "H -4.576 1.572 0.331", "H -3.593 -1.618 1.430", "H -1.603 0.008 -1.845", "H -0.223 -0.727 -1.889", "H 3.433 1.807 0.334", "H 0.338 3.134 -0.084", "H -0.505 2.285 -1.096", "H 1.702 0.259 -2.457", "H 3.532 -0.617 3.237", "H 2.251 -1.530 -1.217", "H 1.058 -2.241 0.679", "H 3.132 -1.173 1.836", "H 3.243 0.754 1.498", "H -2.688 1.672 -0.873", "H -2.481 2.231 -2.331", "H -3.594 0.355 0.559", "H -0.915 0.890 1.268"], "saddle 3": ["O -0.788 -2.871 0.440", "Zn -1.645 -1.127 0.294", "O -3.475 -0.688 0.739", "O -1.442 -0.450 -1.683", "O -0.278 0.051 1.188", "Zn 1.219 0.466 -0.002", "O 3.050 0.805 0.816", "O 0.720 2.484 -0.367", "O 1.183 -0.331 -1.786", "O 2.101 -2.572 -0.924", "O 1.639 -2.170 0.385", "O -3.377 1.912 0.919", "O 3.717 -1.479 1.956", "O -1.817 2.244 -1.224", "H -1.019 -3.459 -0.293", "H -2.440 2.204 -0.442", "H -3.751 -1.126 1.557", "H -1.678 0.509 -1.663", "H -0.452 -0.442 -1.876", "H 3.405 0.001 1.302", "H -0.213 2.499 -0.722", "H 1.270 2.916 -1.039", "H 1.615 0.217 -2.456", "H -3.481 0.903 0.894", "H 1.834 -1.751 -1.453", "H 0.654 -2.518 0.413", "H -4.273 2.271 0.838", "H 3.076 1.545 1.443", "H 2.996 -1.915 1.439", "H 4.543 -1.874 1.638", "H -2.201 2.881 -1.844", "H -0.692 0.863 1.513"]}, "run_times": ["search by a learned potential (OrbMol-v2) plus a model of solvation (32 atoms): 1,212 s on 32 vCPUs (AMD EPYC).", "convergence of saddles, with the descents to their ends, by B3LYP-D4 in C-PCM water, in PySCF, 13 runs (32 atoms): 516 to 2,500 s each on 16 vCPUs (AMD EPYC, Intel Xeon).", "relaxation of the lowest candidates by B3LYP-D4 in C-PCM water, in PySCF, 10 runs (32 atoms): 260 to 1,055 s each on 16 vCPUs (AMD EPYC, Intel Xeon).", "search by a learned potential (OrbMol-v2) plus a model of solvation, 9 runs (11 to 32 atoms): 84 to 1,835 s each on 16 vCPUs (AMD EPYC, Intel Xeon).", "vibrations by B3LYP-D4 in C-PCM water, in PySCF, 11 runs (32 atoms): 1,264 to 1,918 s each on 32 vCPUs (AMD EPYC, Intel Xeon).", "def2-TZVPD single points in PySCF, in four functionals in SMD water, and in ωB97M-V also in C-PCM and a vacuum, 18 runs (32 atoms): 937 to 1,787 s each on 8 vCPUs (AMD EPYC, Intel Xeon).", "relaxation of the lowest candidates by B3LYP-D4 in C-PCM water, in PySCF (19 atoms): 254 s on 8 vCPUs (AMD EPYC).", "vibrations by B3LYP-D4 in C-PCM water, in PySCF (19 atoms): 961 s on 16 vCPUs (AMD EPYC).", "relaxation of the lowest candidates by B3LYP-D4 in C-PCM water, in PySCF, 4 runs (4 to 13 atoms): 19 to 226 s each on 4 vCPUs (AMD EPYC).", "vibrations by B3LYP-D4 in C-PCM water, in PySCF, 4 runs (4 to 13 atoms): 13 to 261 s each on 4 vCPUs (AMD EPYC, Intel Xeon).", "search by a learned potential (OrbMol-v2) plus a model of solvation (4 atoms): 60 s on 4 vCPUs (AMD EPYC).", "def2-TZVPD single points in PySCF, in four functionals in SMD water, and in ωB97M-V also in C-PCM and a vacuum, 5 runs (4 to 19 atoms): 22 to 429 s each on 4 vCPUs (AMD EPYC, Intel Xeon)."]}